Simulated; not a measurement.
{"formula": "NpSnBr6", "space_group": "P-31c", "property": "electric field gradients and quadrupole couplings", "method": {"name": "r²SCAN+U (U = 1 eV on Np)", "program": "dft", "known_error": "In our tests on 74 crystals, none a known magnet or with a U, 83 quadrupole couplings lay typically 10% from the measured ones, but small ones can be far off, and in four salts with nearly degenerate d orbitals Fe's Mössbauer splittings were mostly 1.6 to 3 times too large."}, "notes": ["The gradients are for atoms at rest. Vzz is the tensor's principal value of largest size. A coupling is the size of eQVzz/h, for the isotope's tabulated quadrupole moment Q (Stone, IAEA, INDC(NDS)-0833, 2021).", "Spin–orbit coupling is left out, which can move the gradients at and beside Np and Sn. In our tests it moved some heavy elements' by next to nothing, and Bi's in Bi₂Se₃ by over half.", "The gradients are those of the magnetic state, whose order, uneven filling of the orbitals or slight distortion can give a site a gradient or an asymmetry that the structure's symmetry forbids. Where it makes a site's atoms differ, the largest is given. An NQR line leaves out the hyperfine field of that order, which would split it.", "The remaining notes are on the crystal's structure and ground state.", "The ground state's moments on neptunium are the spins alone, without the orbital moments that spin–orbit coupling brings. The real moments on neptunium, and their order, may be quite different, or they may vanish.", "r²SCAN+U can choose the wrong magnetic order, or give one to a crystal that really has none."], "caution": "The crystal's structure or ground state is in some doubt; see the notes after the results.", "values": {"sites": {"Np": {"Vzz_1e21_V_per_m2": null}, "Sn": {"Vzz_1e21_V_per_m2": -0.099, "asymmetry": 0.0}, "Br": {"Vzz_1e21_V_per_m2": 18.4, "asymmetry": 0.47, "Vzz_axis": "at 28° to its shortest bond (to Np)", "isotope": "79Br", "quadrupole_coupling_size_MHz": 137, "highest_NQR_line_MHz": 71.1}}}, "structure": {"cell": {"a": 7.048, "c": 13.082}, "sites": [["Np", "2c", "1/3", "2/3", 0.25], ["Sn", "2b", 0, 0, 0], ["Br", "12i", 0.004, 0.3496, 0.1285]], "relaxed_in": "r²SCAN+U (U = 1 eV on Np)", "starting_structure": "a calculated one, made by putting other elements into a structure from the Materials Project or the Crystallography Open Database and relaxing it with the learned potential PET-OMat"}, "ground_state": {"method": "r²SCAN+U", "program": "dft", "energy_above_hull_meV_per_atom": 76, "magnetic_order": "ferromagnetic", "kind_of_order_is_decided_in_this_method": false}, "notes_on_the_results": {"notes": ["In 10²¹ V/m², Vzz comes out as −0.45 (asymmetry 0.00) at Np. That isn't given as a value, since the f shell may be partly filled, and this calculation can't be relied on for which of its orbitals are filled.", "By Löwdin's projections, Br's p orbital along the axis of Vzz holds 1.63 electrons, and the two across it 1.83 each on average. These counts move charge from anions to cations, so they compare only between sites with like neighbours, and to about 0.03 electron. In our tests an imbalance of under 0.2 electron followed the gradient poorly.", "The remaining notes are on the crystal's structure and ground state.", "The magnetic order is undecided, since the lowest states are too close to rank with confidence. The spins lie 7.0 Å or more apart and hardly couple, so they would be paramagnetic at all but the lowest temperatures.", "The gap depends on the order: in r²SCAN+U and on the same k-points, another state, with opposed spins and no net moment, has a gap that is 0.13 eV wider.", "The electrons with a U may settle in several states, and this is the lowest that a search found in this cell."]}, "run_times": {"this_property": ["r²SCAN+U single point with electric field gradients (16 atoms, 108 k-points, spin-polarised): 47 s on 16 vCPUs (Intel Xeon).", "r²SCAN+U single point (16 atoms, 108 k-points, spin-polarised): 43 s on 16 vCPUs (Intel Xeon).", "Together these used 24 vCPU-minutes."]}}